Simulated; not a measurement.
{"formula": "Ba5Au2Sn", "space_group": "I4/mcm", "property": "orbital make-up of the electronic states", "method": {"name": "r²SCAN, with Löwdin's projections of the states", "program": "our DFT code", "known_error": "In our tests on 61 crystals, our DFT code and VASP agreed within 0.05 eV on a centre and 1 point on a share nine times in ten, but another choice of orbitals often changes a share by 10 to 60% of itself, and typically moves a centre by 0.1 eV, or by 0.3 for an early metal's d and 0.7 for a metal's p."}, "notes": ["Our DFT code projects the states on free atoms' orbitals, made orthogonal by Löwdin's method, and our own script averages over energy, so counts and shares are approximate.", "A shell's centre is the mean energy of the middle 80% of its filled states, over all its element's atoms, and its marks are the means around their 10% and 90% points. Its count includes its share of the bonds, so a formally empty shell has one too.", "Energies are from the Fermi level, and states are counted down to −12 eV, or −17 for Ba 5p, Sn 5s and Sn 5p. A shell may have gaps between its marks, so its centre is a mean and needn't be a level. Weight in a distant band can pull a mark far out, and the centre too.", "Densities of states are of both spins, and are converged to about 5%, except beside narrow peaks and in dips. Those at the Fermi level are averaged over about 0.1 eV, so beside a steep edge they take in its tail.", "The rest of the states lies in shells that aren't named, such as most elements' outer s, or in no orbital, as between the atoms. Most metals' empty p shells aren't projected on, so their neighbours' counts and shares take in part of that weight.", "The empty d shell of Ba is projected on for the shares, and not for the counts.", "The d shell of Ba is wide enough to take in part of the neighbours' states, so its weight at the Fermi level can be too high.", "These states are calculated without spin–orbit coupling, which would split Au 5d, Ba 5p and Sn 5p."], "caution": "The crystal's structure or ground state is in some doubt; see the notes after the results.", "values": {"filled_shells": {"Ba 5p": {"electrons_per_atom": 6.0, "centre_eV": -14.47, "lower_mark_eV": -14.9, "upper_mark_eV": -14.2}, "Au 5d": {"electrons_per_atom": 9.8, "centre_eV": -4.66, "lower_mark_eV": -5.1, "upper_mark_eV": -4.3}, "Sn 5s": {"electrons_per_atom": 1.8, "centre_eV": -6.61, "lower_mark_eV": -6.7, "upper_mark_eV": -5.6}, "Sn 5p": {"electrons_per_atom": 4.3, "centre_eV": -1.25, "lower_mark_eV": -1.9, "upper_mark_eV": -0.4}}, "states_at_the_fermi_level_per_eV_per_atom": 0.76, "mean_states_per_eV_per_atom_in_ranges_from_the_fermi_level": {"−1.5 to 0 eV": 0.65, "−0.3 to 0 eV": 0.72, "0 to 0.3 eV": 0.98, "0 to 1.5 eV": 1.24}, "shares_at_the_fermi_level_percent": {"Ba 5d": 68, "Sn 5p": 11, "Au 5d": 1, "the rest": 20}, "states_at_the_fermi_level_per_eV_per_atom_of_its_element": {"Ba 5d": 0.82, "Au 5d": 0.033, "Sn 5s": 0.011, "Sn 5p": 0.66}}, "structure": {"cell": {"a": 8.943, "c": 15.824}, "sites": [["Ba", "4c", 0, 0, 0], ["Ba", "16l", 0.1698, 0.6698, 0.1411], ["Au", "8h", 0.3782, 0.8782, 0], ["Sn", "4a", 0, 0, 0.25]], "relaxed_in": "r²SCAN", "starting_structure": "a calculated one from the Alexandria database"}, "ground_state": {"method": "r²SCAN", "program": "our DFT code", "energy_above_hull_meV_per_atom": 27, "magnetic_order": "ferromagnetic", "kind_of_order_is_decided_in_this_method": false}, "notes_on_the_results": {"notes": ["Within 1.5 eV of the Fermi level the density of states, per eV and atom and averaged over about 0.1 eV, is highest (1.72) at +1.35 eV. Within 1.5 eV of the Fermi level it is lowest (0.22) at −0.80 eV.", "The remaining notes are on the crystal's structure and ground state.", "The magnetic order is undecided, since no order with opposed spins was tried. DFT often gives a metal weak moments that the real one lacks, so this one's may not be real."]}, "run_times": {"this_property": ["Our DFT code, r²SCAN single point with density of states, 2 runs (16 atoms, 5×5×5 k-mesh, 9×9×9 k-mesh for the density of states, spin-polarised): 2.0 to 2.2 min each on 16 vCPUs (AMD EPYC).", "Of these, the runs added for the analysis of the shells (methods run: r²SCAN) used 32 vCPU-minutes.", "Of these, the runs added for the analysis of the Fermi level (methods run: r²SCAN) used 35 vCPU-minutes.", "A calculation may also rest on runs that weren't added for it."]}}